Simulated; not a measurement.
{"formula": "Ti6Rh7Ga16", "space_group": "Fm-3m", "property": "electric field gradients and quadrupole couplings", "method": {"name": "r²SCAN", "program": "dft", "known_error": "In our tests on 74 crystals, 83 quadrupole couplings of various elements lay typically 10% from the measured ones, and within 25% four times in five, though small ones can be far off."}, "notes": ["The gradients are for atoms at rest. Vzz is the tensor's principal value of largest size. A coupling is the size of eQVzz/h, for the isotope's tabulated quadrupole moment Q (Stone, IAEA, INDC(NDS)-0833, 2021). A site's number counts its element's sites in the structure's order."], "caution": "Some of these results are doubtful; see the notes after them.", "values": {"sites": {"Ti": {"Vzz_1e21_V_per_m2": 4.1, "asymmetry": 0.0, "isotope": "49Ti", "quadrupole_coupling_size_MHz": 24.5, "highest_NQR_line_MHz": 5.25}, "Rh1": {"Vzz_1e21_V_per_m2": 0.0}, "Rh2": {"Vzz_1e21_V_per_m2": -4.42, "asymmetry": 0.02}, "Ga1": {"Vzz_1e21_V_per_m2": 1.06, "asymmetry": 0.0, "Vzz_axis": "along ⟨111⟩ (towards a neighbouring Rh)", "isotope": "69Ga", "quadrupole_coupling_size_MHz": 4.39, "highest_NQR_line_MHz": 2.2}, "Ga2": {"Vzz_1e21_V_per_m2": 5.87, "asymmetry": 0.0, "Vzz_axis": "along ⟨111⟩", "isotope": "69Ga", "quadrupole_coupling_size_MHz": 24.3, "highest_NQR_line_MHz": 12.1}}}, "structure": {"cell": {"a": 12.072}, "sites": [["Ti", "24e", 0.3112, 0, 0], ["Rh", "4a", 0, 0, 0], ["Rh", "24d", 0, 0.25, 0.25], ["Ga", "32f", 0.1226, 0.1226, 0.1226], ["Ga", "32f", 0.3494, 0.3494, 0.3494]], "relaxed_in": "r²SCAN", "starting_structure": "a calculated one from the Materials Project"}, "ground_state": {"method": "r²SCAN", "program": "dft", "energy_above_hull_meV_per_atom": 64, "magnetic_order": "none"}, "notes_on_the_results": {"notes": ["By Löwdin's projections, Ga1's p orbital along the axis of Vzz holds 0.70 electrons, and the two across it 0.76 each on average; Ga2's p orbital along the axis of Vzz holds 0.72 electrons, and the two across it 0.81 each on average. These counts move charge from anions to cations, so they compare only between sites with like neighbours, and to about 0.03 electron. In our tests an imbalance of under 0.2 electron followed the gradient poorly.", "At Ti and Rh2, a coarser mesh of k-points may change the gradient by up to a quarter, or by 0.04 × 10²¹ V/m² where it is small."]}, "run_times": {"this_property": ["r²SCAN single point with electric field gradients (29 atoms, 6×6×6 k-mesh): 14 s on 16 vCPUs (AMD EPYC).", "r²SCAN single point with electric field gradients (29 atoms, 5×5×5 k-mesh): 24 s on 4 vCPUs (AMD EPYC).", "r²SCAN single point (29 atoms, 6×6×6 k-mesh): 21 s on 16 vCPUs (AMD EPYC).", "Together these used 11 vCPU-minutes."]}}